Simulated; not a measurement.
{"formula": "YTi2Co9", "space_group": "R-3m", "property": "electric field gradients and quadrupole couplings", "method": {"name": "r²SCAN", "program": "dft", "known_error": "In our tests on 74 crystals, none a known magnet or with a U, 83 quadrupole couplings lay typically 10% from the measured ones, but small ones can be far off, and in four salts with nearly degenerate d orbitals Fe's Mössbauer splittings were mostly 1.6 to 3 times too large."}, "notes": ["The gradients are for atoms at rest. Vzz is the tensor's principal value of largest size. A coupling is the size of eQVzz/h, for the isotope's tabulated quadrupole moment Q (Stone, IAEA, INDC(NDS)-0833, 2021). A site's number counts its element's sites in the structure's order.", "The gradients are those of the magnetic state, whose order, uneven filling of the orbitals or slight distortion can give a site a gradient or an asymmetry that the structure's symmetry forbids. Where it makes a site's atoms differ, the largest is given. An NQR line leaves out the hyperfine field of that order, which would split it.", "The remaining notes are on the crystal's structure and ground state.", "r²SCAN puts the magnetic metals Cr, Fe and Co too low in energy beside many of their compounds, so one that has been made can seem unstable, most of all where that element is among its competing phases.", "r²SCAN can give a metal moments that are too large, or that the real one lacks, and can choose the wrong order."], "caution": "Some of these results are doubtful; see the notes after them.", "values": {"sites": {"Y": {"Vzz_1e21_V_per_m2": 5.23, "asymmetry": 0.0}, "Ti": {"Vzz_1e21_V_per_m2": 1.42, "asymmetry": 0.0, "isotope": "49Ti", "quadrupole_coupling_size_MHz": 8.46, "highest_NQR_line_MHz": 1.81}, "Co1": {"Vzz_1e21_V_per_m2": -3.47, "asymmetry": 0.0, "Vzz_axis": "along c", "isotope": "59Co", "quadrupole_coupling_size_MHz": 35.2, "highest_NQR_line_MHz": 7.54}, "Co2": {"Vzz_1e21_V_per_m2": -4.49, "asymmetry": 0.0, "Vzz_axis": "along c", "isotope": "59Co", "quadrupole_coupling_size_MHz": 45.6, "highest_NQR_line_MHz": 9.77}, "Co3": {"Vzz_1e21_V_per_m2": -5.58, "asymmetry": 0.42, "Vzz_axis": "at 44° to its shortest bond (to Co)", "isotope": "59Co", "quadrupole_coupling_size_MHz": 56.7, "highest_NQR_line_MHz": 11.9}}}, "structure": {"cell": {"a": 4.821, "c": 23.21}, "sites": [["Y", "3a", 0, 0, 0], ["Ti", "6c", 0, 0, 0.1433], ["Co", "3b", 0, 0, 0.5], ["Co", "6c", 0, 0, 0.3356], ["Co", "18h", 0.163, 0.837, 0.247]], "relaxed_in": "r²SCAN", "starting_structure": "a calculated one from the Alexandria database"}, "ground_state": {"method": "r²SCAN", "program": "dft", "energy_above_hull_meV_per_atom": 49, "magnetic_order": "ferrimagnetic"}, "notes_on_the_results": {"notes": ["By Löwdin's projections, Co1's d orbitals hold 7.76 electrons, and dxy + dx²−y² − (dxz + dyz)/2 − dz² is +0.05, with z along the axis of Vzz; Co2's d orbitals hold 7.78 electrons, and dxy + dx²−y² − (dxz + dyz)/2 − dz² is +0.04, with z along the axis of Vzz; Co3's d orbitals hold 7.78 electrons, and dxy + dx²−y² − (dxz + dyz)/2 − dz² is −0.02, with z along the axis of Vzz. These counts move charge from anions to cations, so they compare only between sites with like neighbours, and to about 0.03 electron. A positive imbalance makes Vzz more positive, but uneven p orbitals, which aren't counted, often outweigh it.", "At Y and Ti, a coarser mesh of k-points may change the gradient by up to a quarter, or by 0.04 × 10²¹ V/m² where it is small."]}, "run_times": {"this_property": ["r²SCAN single point with electric field gradients, 2 runs (12 atoms, spin-polarised): 43 s (700 k-points) and 63 s (1,323 k-points) on 16 vCPUs (AMD EPYC).", "r²SCAN single point (12 atoms, 700 k-points, spin-polarised): 52 s on 16 vCPUs (AMD EPYC).", "Together these used 42 vCPU-minutes."]}}